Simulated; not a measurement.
{"formula": "La2LuS3", "space_group": "P-3m1", "property": "electric field gradients and quadrupole couplings", "method": {"name": "r²SCAN", "program": "dft", "known_error": "In our tests on 74 crystals, 83 quadrupole couplings of various elements lay typically 10% from the measured ones, and within 25% four times in five, though small ones can be far off."}, "notes": ["The gradients are for atoms at rest. Vzz is the tensor's principal value of largest size. A coupling is the size of eQVzz/h, for the isotope's tabulated quadrupole moment Q (Stone, IAEA, INDC(NDS)-0833, 2021). A site's number counts its element's sites in the structure's order.", "Spin–orbit coupling is left out, which can move the gradients at and beside Lu. In our tests it moved some heavy elements' by next to nothing, and Bi's in Bi₂Se₃ by over half."], "caution": "Some of these results are doubtful; see the notes after them.", "values": {"sites": {"La": {"Vzz_1e21_V_per_m2": -3.41, "asymmetry": 0.0, "Vzz_axis": "along c", "isotope": "139La", "quadrupole_coupling_size_MHz": 17.0, "highest_NQR_line_MHz": 3.64}, "Lu": {"Vzz_1e21_V_per_m2": 2.15, "asymmetry": 0.0, "isotope": "175Lu", "quadrupole_coupling_size_MHz": 182, "highest_NQR_line_MHz": 39.0}, "S1": {"Vzz_1e21_V_per_m2": 0.94, "asymmetry": 0.0, "isotope": "33S", "quadrupole_coupling_size_MHz": 1.58, "highest_NQR_line_MHz": 0.788}, "S2": {"Vzz_1e21_V_per_m2": -0.79, "asymmetry": 0.0, "isotope": "33S", "quadrupole_coupling_size_MHz": 1.33, "highest_NQR_line_MHz": 0.664}}}, "structure": {"cell": {"a": 3.988, "c": 10.166}, "sites": [["La", "2d", "1/3", "2/3", 0.3272], ["Lu", "1a", 0, 0, 0], ["S", "1b", 0, 0, 0.5], ["S", "2d", "1/3", "2/3", 0.8579]], "relaxed_in": "r²SCAN", "starting_structure": "a calculated one from the Open Quantum Materials Database"}, "ground_state": {"method": "r²SCAN", "program": "dft", "energy_above_hull_meV_per_atom": 11, "magnetic_order": "none"}, "notes_on_the_results": {"notes": ["At Lu, S1 and S2, a coarser mesh of k-points may change the gradient by up to a quarter, or by 0.04 × 10²¹ V/m² where it is small."]}, "run_times": {"this_property": ["r²SCAN single point with electric field gradients (6 atoms, 3,087 k-points): 6 s on 16 vCPUs (AMD EPYC).", "r²SCAN single point with electric field gradients (6 atoms, 1,701 k-points): 31 s on 4 vCPUs (Intel Xeon).", "Together these used 3.7 vCPU-minutes."]}}